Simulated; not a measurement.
{"formula": "FePd9Ag2", "space_group": "P4/mmm", "property": "band gap", "method": {"name": "HSE06, without phonons or spin–orbit coupling", "program": "dft", "known_error": "In our tests HSE06 closed several narrow gaps, of up to 0.3 eV, and an optical one of 0.75 eV. A zero can also be false where the real crystal has a lower symmetry."}, "notes": ["The remaining notes are on the crystal's structure and ground state.", "r²SCAN puts the magnetic metals Cr, Fe and Co too low in energy beside many of their compounds, so one that has been made can seem unstable, most of all where that element is among its competing phases.", "r²SCAN can give a metal moments that are too large, or that the real one lacks, and can choose the wrong order."], "values": {"band_gap_eV": 0.0}, "structure": {"cell": {"a": 3.938, "c": 11.683}, "sites": [["Fe", "1a", 0, 0, 0], ["Pd", "1c", 0.5, 0.5, 0], ["Pd", "2e", 0, 0.5, 0.5], ["Pd", "2h", 0.5, 0.5, 0.3284], ["Pd", "4i", 0, 0.5, 0.1572], ["Ag", "2g", 0, 0, 0.33]], "relaxed_in": "r²SCAN", "starting_structure": "a calculated one from the Alexandria database"}, "ground_state": {"method": "r²SCAN", "program": "dft", "energy_above_hull_meV_per_atom": 24, "band_gap_eV": 0.0, "magnetic_order": "ferromagnetic"}, "notes_on_the_results": {"notes": ["Neither spin has a gap at the Fermi level in HSE06."]}, "run_times": {"this_property": ["HSE06 single point with band energies (12 atoms, 147 k-points, bands at 11 k-points, spin-polarised): 2.3 min on 16 vCPUs (AMD EPYC).", "HSE06 single point (12 atoms, 147 k-points, spin-polarised): 72 s on 16 vCPUs (AMD EPYC).", "Together these used 55 vCPU-minutes."]}}